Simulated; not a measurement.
{"formula": "La(CN2)Br", "space_group": "P2_1/m", "property": "phonon spectrum", "method": {"name": "harmonic phonons by finite displacements in r²SCAN", "program": "The DFT code for the forces and phonopy 4.13 for the interpolation, with our own scripts for the force constants and sums", "known_error": "In our tests of r²SCAN on insulators without moments, the highest optical frequency at Γ, without any longitudinal shift, was typically 1.3% from the measured one (91 crystals) and the entropy at 298 K 1.2% (62), with nine in ten within about 6 and 4%, but one soft polar mode was 30% too low."}, "notes": ["The force constants are from frozen waves at 10 distinct wavevectors, on a superlattice that is at least 13 Å across.", "The LO–TO splitting is from Born charges and ε∞ found by perturbation theory with r²SCAN.", "The optical frequencies at Γ are without the shift of the longitudinal modes.", "The sums over the modes are given whether or not the crystal survives to each temperature, and leave out anharmonicity and thermal expansion.", "An instability between the calculated wavevectors could be missed, as could a weak one to a uniform strain.", "The Debye temperature is that of a Debye spectrum with the same mean frequency, and can lie far from the usual one, which rests on the sound waves.", "The dispersion's lines are in the reciprocal axes of the conventional cell, and run from Γ up to the wave that doubles the primitive cell. A point with * is interpolated, which is least sure for the lowest branches, and can make a real mode imaginary. At ζ = 0 the longitudinal modes have their shift for that direction.", "Wavevectors q are in the reciprocal axes of the conventional cell.", "The remaining notes are on the crystal's structure and ground state.", "The gap in r²SCAN is typically 20 to 30% too narrow, by our tests."], "values": {"has_imaginary_modes": false, "highest_frequency_cm-1": 2152, "optical_frequencies_at_gamma_cm-1": [76, 85, 95, 102, 116, 120, 125, 147, 163, 187, 194, 227, 235, 248, 256, 269, 284, 290, 306, 640, 655, 659, 670, 1304, 1313, 2026, 2041], "highest_longitudinal_frequency_at_gamma_cm-1": 2146, "frequencies_at_zone_boundary_cm-1": {"q = (0, 0, 1/2)": [46, 48, 54, 59, 93, 94, 103, 106, 116, 121, 162, 181, 188, 196, 226, 248, 254, 258, 271, 284, 290, 338, 654, 655, 659, 670, 1304, 1313, 2028, 2045], "q = (1/2, 0, 1/2)": [68, 70, 86, 93, 98, 102, 106, 112, 140, 140, 144, 158, 205, 220, 228, 240, 265, 272, 289, 290, 305, 326, 638, 656, 659, 671, 1298, 1305, 2054, 2147], "q = (1/2, 0, 0)": [70, 71, 80, 82, 107, 109, 116, 124, 129, 133, 145, 159, 203, 220, 228, 238, 263, 272, 289, 289, 306, 324, 639, 654, 659, 671, 1298, 1306, 2060, 2150], "q = (1/2, 1/2, 1/2)": [74, 74, 96, 96, 97, 97, 107, 107, 140, 140, 149, 149, 193, 193, 238, 238, 263, 263, 272, 272, 360, 360, 641, 641, 673, 673, 1301, 1301, 2042, 2042], "q = (1/2, 1/2, 0)": [80, 80, 90, 90, 99, 99, 109, 109, 141, 141, 148, 148, 190, 190, 238, 238, 262, 262, 273, 273, 359, 359, 641, 641, 674, 674, 1301, 1301, 2042, 2042], "q = (0, 1/2, 1/2)": [83, 83, 85, 85, 108, 108, 113, 113, 136, 136, 175, 175, 199, 199, 216, 216, 265, 265, 282, 282, 316, 316, 641, 641, 679, 679, 1306, 1306, 2038, 2038], "q = (0, 1/2, 0)": [84, 84, 89, 89, 107, 107, 122, 122, 136, 136, 168, 168, 200, 200, 215, 215, 266, 266, 282, 282, 315, 315, 641, 641, 679, 679, 1306, 1306, 2038, 2038]}, "dispersion_cm-1": {"(ζ, 0, 0)": {"ζ = 0": [0, 0, 0, 76, 85, 102, 102, 116, 122, 125, 147, 163, 194, 226, 227, 248, 256, 269, 284, 290, 292, 311, 641, 655, 659, 670, 1305, 1313, 2026, 2139], "ζ = 1/4*": [35, 47, 79, 84, 104, 107, 114, 120, 122, 134, 141, 157, 199, 211, 240, 244, 254, 276, 276, 292, 295, 316, 640, 655, 659, 670, 1303, 1310, 2044, 2145], "ζ = 1/2": [70, 71, 80, 82, 107, 109, 116, 124, 129, 133, 145, 159, 203, 220, 228, 238, 263, 272, 289, 289, 306, 324, 639, 654, 659, 671, 1298, 1306, 2060, 2150]}, "(0, ζ, 0)": {"ζ = 0": [0, 0, 0, 76, 85, 95, 112, 116, 120, 125, 147, 163, 187, 227, 235, 248, 256, 269, 278, 284, 307, 313, 640, 655, 670, 675, 1304, 1313, 2026, 2041], "ζ = 1/4*": [49, 56, 78, 86, 102, 105, 116, 118, 124, 135, 150, 156, 188, 212, 227, 240, 268, 271, 278, 279, 309, 317, 639, 649, 674, 679, 1302, 1312, 2030, 2040], "ζ = 1/2": [84, 84, 89, 89, 107, 107, 122, 122, 136, 136, 168, 168, 200, 200, 215, 215, 266, 266, 282, 282, 315, 315, 641, 641, 679, 679, 1306, 1306, 2038, 2038]}, "(0, 0, ζ)": {"ζ = 0": [0, 0, 0, 76, 85, 95, 102, 116, 125, 147, 163, 168, 187, 194, 227, 248, 255, 256, 269, 284, 290, 341, 654, 655, 659, 670, 1304, 1313, 2026, 2046], "ζ = 1/4*": [24, 30, 49, 66, 77, 100, 104, 116, 123, 129, 162, 176, 188, 195, 227, 248, 255, 257, 270, 284, 290, 340, 654, 655, 659, 670, 1304, 1313, 2027, 2045], "ζ = 1/2": [46, 48, 54, 59, 93, 94, 103, 106, 116, 121, 162, 181, 188, 196, 226, 248, 254, 258, 271, 284, 290, 338, 654, 655, 659, 670, 1304, 1313, 2028, 2045]}}, "density_of_states": {"bin_width_cm-1": 200, "percent_of_modes": [43, 30, 0, 13, 0, 0, 7, 0, 0, 0, 7]}, "mean_frequency_cm-1": 442, "mean_frequency_by_element_cm-1": {"La": 115, "C": 856, "N": 562, "Br": 117}, "debye_temperature_of_the_mean_frequency_K": 849, "widest_gap_cm-1": 712, "branch_groups": [{"branches": 22, "range_cm-1": [0, 361], "kinetic_energy_percent": {"N": 37, "Br": 27, "La": 27}}, {"branches": 4, "range_cm-1": [638, 680], "kinetic_energy_percent": {"C": 67, "N": 33}}, {"branches": 2, "range_cm-1": [1297, 1313], "kinetic_energy_percent": {"N": 99}}, {"branches": 2, "range_cm-1": [2025, 2152], "kinetic_energy_percent": {"C": 71, "N": 29}}], "zero_point_energy_meV_per_atom": 82.3, "vibrational_free_energy_meV_per_atom": {"50 K": 82, "100 K": 79, "200 K": 66, "298 K": 44, "600 K": -57, "1000 K": -244}, "vibrational_entropy_J_per_K_mol_atoms": {"50 K": 2.4, "100 K": 8.0, "200 K": 17.6, "298 K": 24.6, "600 K": 38.8, "1000 K": 50.4}, "isochoric_heat_capacity_J_per_K_mol_atoms": {"50 K": 5.2, "100 K": 11.1, "200 K": 16.4, "298 K": 18.7, "600 K": 21.7, "1000 K": 23.3}, "isochoric_specific_heat_at_298_K_J_per_g_K": 0.361, "mean_on_site_force_constant_N_per_m": {"La": 129, "C": 860, "N": 480, "Br": 70}, "rms_displacement_along_one_axis_at_298_K_Å": {"La": 0.081, "C": 0.086, "N": 0.096, "Br": 0.097}, "rms_displacement_along_one_axis_at_0_K_Å": {"La": 0.035, "C": 0.057, "N": 0.062, "Br": 0.045}, "rms_displacement_by_axis_at_298_K_Å": {"La": {"a": 0.083, "b": 0.076, "c": 0.084}, "C": {"a": 0.076, "b": 0.091, "c": 0.09}, "N": {"a": 0.077, "b": 0.101, "c": 0.104}, "Br": {"a": 0.091, "b": 0.101, "c": 0.098}}}, "structure": {"cell": {"a": 5.396, "b": 4.088, "c": 7.839, "beta": 99.84}, "sites": [["La", "2e", 0.177, 0.25, 0.2246], ["C", "2e", 0.3482, 0.25, 0.8634], ["N", "2e", 0.1255, 0.25, 0.8844], ["N", "2e", 0.5678, 0.25, 0.8471], ["Br", "2e", 0.7407, 0.25, 0.4527]], "relaxed_in": "r²SCAN", "starting_structure": "a calculated one, made by putting other elements into a structure from the Materials Project or the Crystallography Open Database and relaxing it with the learned potential PET-OMat"}, "ground_state": {"method": "r²SCAN", "program": "dft", "energy_above_hull_meV_per_atom": 0, "magnetic_order": "none"}, "notes_on_the_results": {"notes": ["The zone's boundary is listed only where a wave doubles the cell. The softest mode there has 78% of its kinetic energy on La and 15% on N, and moves the atoms mostly along a."]}, "run_times": {"this_property": ["r²SCAN single point, 83 runs: from 13 s (10 atoms, 64 k-points) to 42 s (20 atoms, 32 k-points) on 4 vCPUs (Intel Xeon), summing to 35 min.", "r²SCAN single point, 30 runs (40 atoms, 16 k-points): 13 to 28 s each on 16 vCPUs, summing to 9.6 min.", "r²SCAN DFPT permittivity and Born charges with their ground state (10 atoms, 60 k-points, further k-points of its own for the field's response): 18 s on 4 vCPUs (AMD EPYC 9R45).", "phonopy, phonon spectrum and thermal properties from given force constants (10 atoms): 3 s on 4 vCPUs (AMD EPYC).", "phonopy, phonon density of states from given force constants (10 atoms): 2 s on 4 vCPUs (AMD EPYC).", "phonopy, phonon dispersion from given force constants (10 atoms): 2 s on 4 vCPUs (AMD EPYC).", "Together these used 4.9 vCPU-hours."]}}